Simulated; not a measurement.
{"formula": "Ca2Si5N8", "space_group": "Cc", "property": "vacancy", "of": {"defect": "Si vacancy", "site": ["Si", "4a", 0.3618, 0.208, 0.866], "charge": 0}, "method": {"name": "r²SCAN supercell, relaxed in a fixed cell", "program": "dft", "known_error": "In 25 pure metals the vacancy's energy was 0.3 eV from the measured one on average and up to 1.1 eV off, and five vacancies other than O's in compounds with a gap were 0.2 to 1.1 eV too low; no alloy or metallic compound was checked, and of magnetic compounds only two oxides, whose O vacancies were 0.3 and 0.9 eV too high."}, "notes": ["It is in a supercell of 90 atoms that repeats every 10.0 Å.", "In the compound the chemical potential of Si is at most its element's, and wherever it is lower, the vacancy costs less by as much.", "Only the neutral defect was calculated, though in a crystal with a gap a charged one may cost less.", "An element's sites are numbered in the order in which the structure lists them.", "The remaining notes are on the crystal's structure and ground state.", "The gap in r²SCAN is typically 20 to 30% too narrow, by our tests."], "caution": "Some of these results are doubtful; see the notes after them.", "values": {"formation_energy_with_its_atom_put_in_its_element_eV": 8.25, "element_as": "Si (space group Fd-3m)", "change_of_net_moment_muB": 0.0}, "structure": {"cell": {"a": 14.338, "b": 5.599, "c": 9.679, "beta": 111.99}, "sites": [["Ca", "4a", 0, 0.2361, 0], ["Ca", "4a", 0.1093, 0.2464, 0.6957], ["Si", "4a", 0.0571, 0.1941, 0.3511], ["Si", "4a", 0.2538, 0.0034, 0.061], ["Si", "4a", 0.2552, 0.2904, 0.3159], ["Si", "4a", 0.3549, 0.4977, 0.124], ["Si", "4a", 0.3618, 0.208, 0.866], ["N", "4a", 0.1283, 0.0098, 0.4944], ["N", "4a", 0.1306, 0.3437, 0.271], ["N", "4a", 0.2949, 0.258, 0.1677], ["N", "4a", 0.295, 0.017, 0.4138], ["N", "4a", 0.3027, 0.2476, 0.6737], ["N", "4a", 0.3331, 0.4859, 0.9329], ["N", "4a", 0.4803, 0.4968, 0.7155], ["N", "4a", 0.4861, 0.1395, 0.9275]], "relaxed_in": "r²SCAN", "starting_structure": "a calculated one from the Materials Project"}, "ground_state": {"method": "r²SCAN", "program": "dft", "energy_above_hull_meV_per_atom": 0, "magnetic_order": "none"}, "notes_on_the_results": {"notes": ["Those differ slightly, which adds to the error of any difference between the runs, and can by itself fail a check.", "Of the sites that DFT relaxed, the cheapest is Si5. With no atom moved, it would take 13.40 eV in a run without spin, and perhaps far less with spin.", "Relaxing moves the nearest atoms: 4 N by between 0.03 Å inwards and 0.15 Å outwards. That counts only the distance from the site, and the whole move is up to 1.26 Å. The distances that shorten by 0.4 Å or more, to under 3.6 Å, are 1 N–N from 2.91 to 1.25 Å, 2 Ca–Si from 3.63 to 3.13 Å, 2 Ca–N from 3.15 to 2.68 Å, 1 Ca–N from 3.79 to 3.33 Å, 1 Ca–N from 4.27 to 3.46 Å, 1 Ca–N from 4.00 to 3.54 Å and 7 more, which may include new bonds. One further Ca atom moves by 0.6 Å.", "The crystal's gap in r²SCAN is 3.80 eV, and the vacancy leaves 2.0 empty states in it, about 1.0 eV above the valence band.", "Many real oxides, nitrides and halides trap a hole on one or two anions beside a cation's vacancy, and a functional without exact exchange tends to spread it. So such a vacancy's empty levels may lie much deeper in the gap, and nothing here shows that it is a shallow acceptor.", "A learned potential (PET-OMat) gave DFT its first guesses. It also pushed the atoms around this vacancy to look for other minima, and the lowest that it reached in that way led DFT to the form that counts. Such a search can miss a still lower one. 20 further starting structures for DFT, on two of the sites, had a new bond or two between the vacancy's anions, or one anion moved into the empty site. Those gave no clearly lower form. Also relaxed: Si4 from a pushed guess, 0.86 eV higher (its largest move is N's 1.40 Å and its shortest new contact is N–N at 1.26 Å); Si5 from a starting structure with bonded anions, 1.61 eV higher (its largest move is N's 1.56 Å, its shortest new contact is N–N at 1.30 Å and its highest filled level lies about 0.4 eV above the valence band); Si5 from a starting structure with an anion in the empty site, 1.95 eV higher (its largest move is N's 1.80 Å and its shortest new contact is N–N at 1.15 Å); Si5 from a starting structure with an anion in the empty site, 2.06 eV higher; Si4 from a starting structure with bonded anions, 2.06 eV higher; Si4 from a starting structure with an anion in the empty site, 2.19 eV higher; Si4 from a starting structure with an anion in the empty site, 2.19 eV higher; Si5 from a starting structure with an anion in the empty site, 2.22 eV higher; Si5 from a starting structure with an anion in the empty site, 2.36 eV higher; Si4 from a starting structure with an anion in the empty site, 2.50 eV higher; Si4 from the undistorted crystal, 2.52 eV higher; Si5 from the undistorted crystal, 2.65 eV higher; and 2 more. Further sites were relaxed only with that potential, which puts Si1 higher, though it can misrank them, but can't rule out Si3 and Si2."]}, "run_times": {"this_property": ["The learned potential PET-OMat, relaxations of a supercell with a vacancy (89 atoms, 5 defect positions): 2.9 min on 16 vCPUs (AMD EPYC).", "r²SCAN relaxation in a fixed cell, 35 runs (8 k-points): from 33 s (90 atoms, 7 steps) to 2.8 min (89 atoms, spin-polarised, 17 steps) on 16 vCPUs (AMD EPYC), summing to 42 min.", "r²SCAN single point, 54 runs: from 13 s (30 atoms, 54 k-points) to 55 s (89 atoms, 8 k-points, spin-polarised) on 16 vCPUs (AMD EPYC), summing to 34 min.", "r²SCAN single point (30 atoms, 24 k-points): 18 s on 4 vCPUs (AMD EPYC).", "r²SCAN single point, 2 runs (89 atoms, 8 k-points, spin-polarised): 1.9 to 2.0 min each on 16 vCPUs (AMD EPYC).", "Together these used 22 vCPU-hours.", "Its runs, timed or not, include those on the perfect crystal, but not any shared ones behind its element's energy."]}}